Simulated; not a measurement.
{"material": "monolayer MoS₂ on Mo(100)", "family": "contacts to monolayer semiconductors", "design": {"channel": "MoS2", "contact": "Mo", "face": "(100)"}, "system": "monolayer MoS₂ on Mo(100)", "channel": "MoS₂", "contact": "Mo", "contact_structure": "bcc", "contact_face": "(100)", "method": "One unstrained sheet on a slab of the contact, relaxed in r²SCAN+rVV10 by our DFT code, with 0.1 eV of Gaussian smearing, from a structure that the learned potential PET-MAD had chosen and relaxed. The free sheet's HSE06 band edges, with spin–orbit shifts from r²SCAN in VASP, are placed by the electrostatic potential at the sheet's innermost atoms. The values are the cells' weighted mean.", "check_against_measurements": {"summary": "Against published spectra of 18 monolayers on clean conductors (such as those of Bruix et al.), hole barriers were 0.20 eV off (root mean square, and 0.64 at worst), and the change from one channel to another 0.13 eV off, while three monolayer transistors' electron barriers (Xing et al. and Liu et al.) were 0.16 to 0.63 eV under the calculated ones. The change from one contact to another is much less sure: in those spectra it was 0.23 eV off, no better than predicting no change (0.20), and in devices, mostly of thicker flakes that were calculated as one sheet, it was 0.34 eV off against 0.42, a gain that rests on one laboratory's series, with only 5 of 14 large calculated changes measured at half their size or more. One more measured contact gave no result, as its relaxation didn't settle. A later comparison, with one spectrum each of MoSSe, WSSe, PtTe₂, phosphorene, arsenene and PbI₂ (such as that of Sakano et al.), was worse: their hole barriers were 0.38 eV off (0.73 for phosphorene), and a change of channel 0.41 eV, against 0.73 for predicting none. Beyond those, only the dichalcogenides of Mo and W, PtSe₂, InSe and GaSe were compared. The other properties, the metallic compounds and most of the other contacts weren't.", "properties": {"electron barrier": {"bar": "missed, with an error of 0.23 eV in a change of contact in spectra, against 0.20 for predicting no change, though it met the bar in devices and, over all the spectra, for a change of channel", "least_change_taken_as_resolved": "0.45 eV"}, "hole barrier": {"bar": "missed, with an error of 0.23 eV in a change of contact in spectra, against 0.20 for predicting no change, though it met the bar in devices and, over all the spectra, for a change of channel", "least_change_taken_as_resolved": "0.45 eV"}}, "failed": {"a barrier's change between two contacts, against spectra": "an error in a change of 0.23 eV, against a bar of 0.40 and 0.20 for predicting no change, though it beat that against devices"}}, "limits": "This is an ideal, clean and static contact to an undoped sheet, unlike a metal that is evaporated straight onto one. The free sheet's edges are moved rigidly, which leaves out the contact's screening of the gap and the mixing of their states. Barriers read from transistors can be far lower. Only pure Fe, Co and Ni have spin, and no charge density wave is looked for, though a contact's free top layer can relax into one. The sheet can shift one thin slab's work function by up to about 0.3 eV.", "caution": "Some of these results are doubtful; see the notes after them.", "definitions": "The electron barrier is the sheet's conduction edge less the Fermi level, and the hole barrier the Fermi level less its valence edge. The spacing is between the two facing planes of atoms. The work of separation parts the two without letting either relax.", "free_sheet": {"structure": "2H", "lattice_A": [3.172, 3.172], "ionisation_energy_eV": 6.305, "electron_affinity_eV": 4.228}, "values": {"electron_barrier_eV": 0.729, "hole_barrier_eV": 1.349, "work_function_of_slab_underside_eV": 3.901, "vacuum_level_change_on_adding_sheet_eV": 0.921, "rigid_work_of_separation_J_per_m2": 2.446, "spacing_between_outer_planes_A": 1.958}, "cells": [{"contact_thickness": "6 planes", "contact_strains": [0.0091, -0.0012], "area_A2": 69.72, "weight": 0.5, "values": {"electron_barrier_eV": 0.707, "hole_barrier_eV": 1.371, "work_function_of_slab_underside_eV": 3.871, "vacuum_level_change_on_adding_sheet_eV": 0.931, "rigid_work_of_separation_J_per_m2": 2.43, "spacing_between_outer_planes_A": 1.966}, "largest_force_eV_per_A": 0.034, "structure_from_learned_potential": {"cell_A": [[3.172, 0.0, 0.0], [0.0, 21.978, 0.0], [0.0, 0.0, 27.064]], "symbols": ["Mo", "S", "S", "Mo", "S", "S", "Mo", "S", "S", "Mo", "S", "S", "Mo", "S", "S", "Mo", "S", "S", "Mo", "S", "S", "Mo", "S", "S", "Mo", "Mo", "Mo", "Mo", "Mo", "Mo", "Mo", "Mo", "Mo", "Mo", "Mo", "Mo", "Mo", "Mo", "Mo", "Mo", "Mo", "Mo", "Mo", "Mo", "Mo", "Mo", "Mo", "Mo", "Mo", "Mo", "Mo", "Mo", "Mo", "Mo", "Mo", "Mo", "Mo", "Mo", "Mo", "Mo", "Mo", "Mo", "Mo", "Mo", "Mo", "Mo"], "positions_A": [[0.03, 0.022, 18.191], [0.037, 1.941, 19.654], [0.035, 1.83, 16.544], [1.624, 2.804, 18.09], [1.631, 4.667, 19.538], [1.62, 4.743, 16.169], [0.046, 5.642, 18.046], [0.06, 7.252, 19.822], [0.058, 7.665, 16.66], [1.65, 8.31, 18.38], [1.674, 10.053, 20.058], [1.693, 10.186, 16.897], [0.089, 11.024, 18.526], [0.06, 12.876, 20.064], [0.061, 12.845, 16.951], [1.64, 13.806, 18.494], [1.63, 15.67, 19.994], [1.625, 15.514, 16.729], [0.041, 16.484, 18.401], [0.038, 18.394, 19.918], [0.038, 18.317, 16.845], [1.623, 19.322, 18.36], [1.617, 21.214, 19.8], [1.612, 20.988, 16.511], [0.008, 18.827, 14.534], [0.012, 15.697, 14.728], [-0.002, 12.58, 14.576], [-0.058, 9.4, 14.643], [0.023, 6.103, 14.794], [0.002, 3.182, 14.566], [0.015, -0.073, 14.832], [1.592, 17.275, 13.187], [1.585, 14.137, 13.208], [1.564, 10.981, 13.185], [1.598, 7.867, 13.203], [1.589, 4.727, 13.12], [1.597, 1.584, 13.164], [1.588, 20.434, 13.174], [0.0, 15.699, 11.532], [0.0, 12.559, 11.532], [0.0, 9.419, 11.532], [0.0, 6.28, 11.532], [0.0, 3.14, 11.532], [0.0, 21.978, 11.532], [0.0, 18.838, 11.532], [1.586, 14.129, 10.034], [1.586, 10.989, 10.034], [1.586, 7.849, 10.034], [1.586, 4.71, 10.034], [1.586, 1.57, 10.034], [1.586, 20.408, 10.034], [1.586, 17.269, 10.034], [0.0, 12.559, 8.345], [0.0, 9.419, 8.345], [0.0, 6.28, 8.345], [0.0, 3.14, 8.345], [0.0, 0.0, 8.345], [0.0, 18.838, 8.345], [0.0, 15.699, 8.345], [1.586, 10.989, 7.0], [1.586, 7.849, 7.0], [1.586, 4.71, 7.0], [1.586, 1.57, 7.0], [1.586, 20.408, 7.0], [1.586, 17.269, 7.0], [1.586, 14.129, 7.0]]}, "structure_after_dft": {"cell_A": [[3.172, 0.0, 0.0], [0.0, 21.978, 0.0], [0.0, 0.0, 27.064]], "symbols": ["Mo", "S", "S", "Mo", "S", "S", "Mo", "S", "S", "Mo", "S", "S", "Mo", "S", "S", "Mo", "S", "S", "Mo", "S", "S", "Mo", "S", "S", "Mo", "Mo", "Mo", "Mo", "Mo", "Mo", "Mo", "Mo", "Mo", "Mo", "Mo", "Mo", "Mo", "Mo", "Mo", "Mo", "Mo", "Mo", "Mo", "Mo", "Mo", "Mo", "Mo", "Mo", "Mo", "Mo", "Mo", "Mo", "Mo", "Mo", "Mo", "Mo", "Mo", "Mo", "Mo", "Mo", "Mo", "Mo", "Mo", "Mo", "Mo", "Mo"], "positions_A": [[0.002, -0.0, 18.183], [0.002, 1.937, 19.579], [0.003, 1.727, 16.496], [1.589, 2.763, 17.989], [1.588, 4.628, 19.446], [1.587, 4.74, 16.145], [0.002, 5.586, 17.949], [0.002, 7.225, 19.709], [0.002, 7.649, 16.587], [1.588, 8.302, 18.284], [1.588, 10.024, 19.96], [1.588, 10.169, 16.759], [0.002, 10.99, 18.44], [0.002, 12.812, 20.01], [0.002, 12.834, 16.914], [1.588, 13.76, 18.46], [1.588, 15.633, 19.93], [1.588, 15.47, 16.718], [0.002, 16.481, 18.348], [0.002, 18.342, 19.907], [0.002, 18.334, 16.843], [1.588, 19.286, 18.362], [1.588, 21.184, 19.793], [1.588, 20.961, 16.545], [0.001, 18.828, 14.537], [0.001, 15.711, 14.745], [0.001, 12.579, 14.556], [0.001, 9.452, 14.656], [0.0, 6.088, 14.741], [-0.0, 3.22, 14.599], [0.001, -0.109, 14.783], [1.586, 17.278, 13.193], [1.586, 14.134, 13.21], [1.586, 11.006, 13.178], [1.588, 7.87, 13.214], [1.586, 4.71, 13.102], [1.587, 1.574, 13.19], [1.586, 20.393, 13.165], [0.0, 15.699, 11.559], [0.0, 12.559, 11.559], [0.0, 9.419, 11.559], [0.0, 6.28, 11.559], [0.0, 3.14, 11.559], [0.0, 21.978, 11.559], [0.0, 18.838, 11.559], [1.586, 14.129, 10.063], [1.586, 10.989, 10.063], [1.586, 7.849, 10.063], [1.586, 4.71, 10.063], [1.586, 1.57, 10.063], [1.586, 20.408, 10.063], [1.586, 17.269, 10.063], [0.0, 12.559, 8.409], [0.0, 9.419, 8.409], [0.0, 6.28, 8.409], [0.0, 3.14, 8.409], [0.0, 0.0, 8.409], [0.0, 18.838, 8.409], [0.0, 15.699, 8.409], [1.586, 10.989, 7.055], [1.586, 7.849, 7.055], [1.586, 4.71, 7.055], [1.586, 1.57, 7.055], [1.586, 20.408, 7.055], [1.586, 17.269, 7.055], [1.586, 14.129, 7.055]]}}, {"contact_thickness": "7 planes", "contact_strains": [0.0091, -0.0012], "area_A2": 69.72, "weight": 0.5, "values": {"electron_barrier_eV": 0.75, "hole_barrier_eV": 1.328, "work_function_of_slab_underside_eV": 3.932, "vacuum_level_change_on_adding_sheet_eV": 0.911, "rigid_work_of_separation_J_per_m2": 2.462, "spacing_between_outer_planes_A": 1.949}, "largest_force_eV_per_A": 0.015, "structure_from_learned_potential": {"cell_A": [[3.172, 0.0, 0.0], [0.0, 21.978, 0.0], [0.0, 0.0, 28.623]], "symbols": ["Mo", "S", "S", "Mo", "S", "S", "Mo", "S", "S", "Mo", "S", "S", "Mo", "S", "S", "Mo", "S", "S", "Mo", "S", "S", "Mo", "S", "S", "Mo", "Mo", "Mo", "Mo", "Mo", "Mo", "Mo", "Mo", "Mo", "Mo", "Mo", "Mo", "Mo", "Mo", "Mo", "Mo", "Mo", "Mo", "Mo", "Mo", "Mo", "Mo", "Mo", "Mo", "Mo", "Mo", "Mo", "Mo", "Mo", "Mo", "Mo", "Mo", "Mo", "Mo", "Mo", "Mo", "Mo", "Mo", "Mo", "Mo", "Mo", "Mo", "Mo", "Mo", "Mo", "Mo", "Mo", "Mo", "Mo"], "positions_A": [[3.177, 21.286, 19.606], [3.179, 22.902, 21.38], [3.177, 23.311, 18.234], [4.763, 23.964, 19.939], [4.765, 25.71, 21.606], [4.766, 25.824, 18.42], [3.178, 26.671, 20.072], [3.178, 28.511, 21.623], [3.179, 28.501, 18.512], [4.763, 29.453, 20.061], [4.762, 31.315, 21.563], [4.761, 31.161, 18.297], [3.175, 32.131, 19.971], [3.177, 34.044, 21.486], [3.177, 33.965, 18.411], [4.764, 34.969, 19.926], [4.762, 36.863, 21.361], [4.76, 36.639, 18.068], [3.175, 37.655, 19.756], [3.177, 39.563, 21.228], [3.177, 39.47, 18.11], [4.763, 40.425, 19.666], [4.764, 42.295, 21.1], [4.762, 42.383, 17.698], [0.001, 18.894, 16.164], [-0.002, 15.61, 16.421], [0.0, 12.545, 16.115], [-0.002, 9.414, 16.326], [0.0, 6.307, 16.153], [-0.004, 3.166, 16.253], [0.0, -0.184, 16.361], [1.59, 17.274, 14.722], [1.585, 14.153, 14.733], [1.588, 10.995, 14.752], [1.586, 7.864, 14.769], [1.584, 4.702, 14.749], [1.59, 1.586, 14.767], [1.586, 20.423, 14.677], [0.0, 15.699, 13.136], [0.0, 12.559, 13.136], [0.0, 9.419, 13.136], [0.0, 6.28, 13.136], [0.0, 3.14, 13.136], [0.0, 21.978, 13.136], [0.0, 18.838, 13.136], [1.586, 14.129, 11.569], [1.586, 10.989, 11.569], [1.586, 7.849, 11.569], [1.586, 4.71, 11.569], [1.586, 1.57, 11.569], [1.586, 20.408, 11.569], [1.586, 17.269, 11.569], [0.0, 12.559, 10.013], [0.0, 9.419, 10.013], [0.0, 6.28, 10.013], [0.0, 3.14, 10.013], [0.0, 0.0, 10.013], [0.0, 18.838, 10.013], [0.0, 15.699, 10.013], [1.586, 10.989, 8.354], [1.586, 7.849, 8.354], [1.586, 4.71, 8.354], [1.586, 1.57, 8.354], [1.586, 20.408, 8.354], [1.586, 17.269, 8.354], [1.586, 14.129, 8.354], [0.0, 9.419, 7.0], [0.0, 6.28, 7.0], [0.0, 3.14, 7.0], [0.0, 21.978, 7.0], [0.0, 18.838, 7.0], [0.0, 15.699, 7.0], [0.0, 12.559, 7.0]]}, "structure_after_dft": {"cell_A": [[3.172, 0.0, 0.0], [0.0, 21.978, 0.0], [0.0, 0.0, 28.623]], "symbols": ["Mo", "S", "S", "Mo", "S", "S", "Mo", "S", "S", "Mo", "S", "S", "Mo", "S", "S", "Mo", "S", "S", "Mo", "S", "S", "Mo", "S", "S", "Mo", "Mo", "Mo", "Mo", "Mo", "Mo", "Mo", "Mo", "Mo", "Mo", "Mo", "Mo", "Mo", "Mo", "Mo", "Mo", "Mo", "Mo", "Mo", "Mo", "Mo", "Mo", "Mo", "Mo", "Mo", "Mo", "Mo", "Mo", "Mo", "Mo", "Mo", "Mo", "Mo", "Mo", "Mo", "Mo", "Mo", "Mo", "Mo", "Mo", "Mo", "Mo", "Mo", "Mo", "Mo", "Mo", "Mo", "Mo", "Mo"], "positions_A": [[3.173, 21.289, 19.512], [3.173, 22.93, 21.267], [3.173, 23.356, 18.142], [4.759, 24.004, 19.84], [4.76, 25.726, 21.519], [4.76, 25.88, 18.313], [3.174, 26.699, 20.005], [3.173, 28.513, 21.583], [3.173, 28.55, 18.485], [4.759, 29.468, 20.038], [4.759, 31.335, 21.517], [4.759, 31.192, 18.298], [3.172, 32.184, 19.94], [3.172, 34.053, 21.493], [3.172, 34.029, 18.429], [4.758, 34.994, 19.944], [4.758, 36.894, 21.366], [4.758, 36.643, 18.1], [3.172, 37.67, 19.752], [3.172, 39.614, 21.139], [3.172, 39.396, 18.06], [4.758, 40.438, 19.55], [4.759, 42.307, 21.006], [4.758, 42.413, 17.7], [0.0, 18.944, 16.196], [-0.0, 15.571, 16.374], [-0.0, 12.537, 16.121], [0.0, 9.439, 16.304], [-0.0, 6.295, 16.133], [-0.003, 3.2, 16.24], [0.0, -0.209, 16.324], [1.586, 17.275, 14.721], [1.586, 14.118, 14.71], [1.586, 10.996, 14.734], [1.586, 7.854, 14.751], [1.585, 4.726, 14.72], [1.587, 1.596, 14.749], [1.586, 20.419, 14.638], [0.0, 15.699, 13.146], [0.0, 12.559, 13.146], [0.0, 9.419, 13.146], [0.0, 6.28, 13.146], [0.0, 3.14, 13.146], [0.0, 21.978, 13.146], [0.0, 18.838, 13.146], [1.586, 14.129, 11.593], [1.586, 10.989, 11.593], [1.586, 7.849, 11.593], [1.586, 4.71, 11.593], [1.586, 1.57, 11.593], [1.586, 20.408, 11.593], [1.586, 17.269, 11.593], [0.0, 12.559, 10.028], [0.0, 9.419, 10.028], [0.0, 6.28, 10.028], [0.0, 3.14, 10.028], [0.0, 0.0, 10.028], [0.0, 18.838, 10.028], [0.0, 15.699, 10.028], [1.586, 10.989, 8.419], [1.586, 7.849, 8.419], [1.586, 4.71, 8.419], [1.586, 1.57, 8.419], [1.586, 20.408, 8.419], [1.586, 17.269, 8.419], [1.586, 14.129, 8.419], [0.0, 9.419, 7.051], [0.0, 6.28, 7.051], [0.0, 3.14, 7.051], [0.0, 21.978, 7.051], [0.0, 18.838, 7.051], [0.0, 15.699, 7.051], [0.0, 12.559, 7.051]]}}], "notes_on_the_results": {"notes": ["in the first cell, the atoms of the sheet's lowest plane lie from 1.49 to 2.25 Å over the contact's top plane, and the barriers are means over places that differ by up to 0.23 eV", "in the second cell, the atoms of the sheet's lowest plane lie from 1.46 to 2.24 Å over the contact's top plane, and the barriers are means over places that differ by up to 0.19 eV", "a bond in the sheet has changed by over 10%, so the barriers only say where the free sheet's edges would lie"]}, "run_times": ["starting structure from the learned potential PET-MAD, 2 runs (66 to 73 atoms): 65 to 67 s each on 16 vCPUs (AMD EPYC).", "r²SCAN+rVV10 relaxation in our DFT code, 2 runs (66 to 73 atoms): 1,095 to 2,380 s each on 16 vCPUs (AMD EPYC, Intel Xeon).", "r²SCAN+rVV10 single point in our DFT code (66 atoms): 316 s on 16 vCPUs (Intel Xeon).", "r²SCAN+rVV10 single points on the whole and its two parts in our DFT code, 2 runs (66 to 73 atoms): 381 to 680 s each on 16 vCPUs (AMD EPYC, Intel Xeon).", "r²SCAN+rVV10 single point in our DFT code (73 atoms): 156 s on 60 vCPUs (AMD EPYC)."]}